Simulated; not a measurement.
{"formula": "BeZnGe2As4", "space_group": "I-4", "property": "surface energy and band edges", "of": {"face": "(0 0 1)", "terminations": ["half a plane of As, with ZnGe at 1.44 Å beneath it as cut", "half a plane of As, with BeGe at 1.33 Å beneath it as cut"]}, "method": {"name": "r²SCAN on a slab, with HSE06 for the band edges that are marked so", "program": "dft", "known_error": "In our tests on ten faces, ionisation energies were on average 0.4 eV off in HSE06 and 0.8 in r²SCAN, and up to 1.1 and 1.7 too low (MgO), and seven faces' affinities 0.3 and 0.4 eV off on average, and up to 0.9 and 1.2; the surface energy is untested."}, "notes": ["The band edges are the crystal's own, and leave out the face's states in the gap, which either side may hold.", "The cut leaves half of one plane on each side, and a face that ends in a whole plane can have very different values.", "The cut breaks 6.5 Ge–As (2.43 to 2.45 Å), 3.3 Be–As (2.28 Å) and 3.3 Zn–As (2.43 Å) bonds per nm², for the two new faces together.", "The slab's two sides differ, so its energy and stress are their means, and any pair of numbers is in the order of the terminations.", "The slab is bare and stoichiometric. A learned potential (PET-OMat) chose its cut and starting positions, from which r²SCAN relaxed it, with its middle held. A reconstruction may have been missed."], "caution": "Some of these results are doubtful; see the notes after them.", "structure": {"cell": {"a": 5.53, "c": 11.049}, "sites": [["Be", "2a", 0, 0, 0], ["Zn", "2c", 0, 0.5, 0.25], ["Ge", "2b", 0, 0, 0.5], ["Ge", "2d", 0, 0.5, 0.75], ["As", "8g", 0.2363, 0.2369, 0.12]], "relaxed_in": "r²SCAN", "starting_structure": "a calculated one from the Open Quantum Materials Database", "slab": {"atoms": 64, "thickness_A": 22.1, "surface_cell": {"a": 5.53, "b": 11.06, "gamma": 90.0}}}, "values": {"mean_surface_energy_J_per_m2": 0.92, "ionisation_energy_eV": [5.15, 5.27], "electron_affinity_eV": [4.24, 4.36], "ionisation_energy_hse06_eV": [5.33, 5.46], "electron_affinity_hse06_eV": [4.03, 4.16], "empty_surface_states_below_conduction_bottom_eV": 0.42, "mean_tensile_surface_stress_averaged_over_directions_N_per_m": 0.9, "outer_atoms_move_out_from_slab_middle_A": [{"As": 0.13}, {"As": 0.02}]}, "ground_state": {"method": "r²SCAN", "program": "dft", "energy_above_hull_meV_per_atom": 9, "magnetic_order": "none"}, "notes_on_the_results": {"notes": ["Relaxing forms new As–As bonds of 2.51 Å.", "Another cut of this face gives 1.0 J/m², as the mean of its two sides.", "Another cut of this face, which the learned potential puts about as low or lower, wasn't calculated to the end or failed a check.", "The remaining notes are on the crystal's structure and ground state.", "At its size, the gap in r²SCAN is typically 20 to 40% too narrow, by our tests, and can be under half the real one."]}, "run_times": {"this_property": ["The learned potential PET-OMat, first guess at the structure, which DFT may not use (8 atoms): 6 s on 4 vCPUs (AMD EPYC).", "The learned potential PET-OMat, screening and relaxations of candidate slabs, 4 runs (at most 128 atoms): from 51 s (1 face) to 5.9 min (14 faces) on 16 vCPUs (AMD EPYC), summing to 8.8 min.", "r²SCAN single point, 28 runs: from 18 s (16 atoms, 126 k-points) to 6.5 min (80 atoms, 48 k-points, cell with vacuum) on 16 vCPUs (AMD EPYC), summing to 41 min.", "r²SCAN single point, 7 runs: from 13 s (8 atoms, 63 k-points) to 33 s (24 atoms, 9 k-points, cell with vacuum) on 4 vCPUs (AMD EPYC), summing to 2.3 min.", "r²SCAN relaxation in a fixed cell, 9 runs (cell with vacuum): from 25 s (24 atoms, 9 k-points, 6 steps) to 8.7 min (80 atoms, 24 k-points, 8 steps) on 16 vCPUs (AMD EPYC), summing to 19 min.", "r²SCAN single point with band energies, 3 runs (cell with vacuum): from 2.2 min (40 atoms, 25 k-points, bands at 20 k-points) to 3.4 min (64 atoms, 18 k-points, bands at 22 k-points) on 16 vCPUs (AMD EPYC), summing to 8.6 min.", "r²SCAN single point with band energies, 2 runs (8 atoms, bands at 1 k-point): 8 s (4×4×4 k-mesh) and 9 s (5×5×5 k-mesh) on 4 vCPUs (AMD EPYC).", "HSE06 single point with band energies (8 atoms, 5×5×5 k-mesh, bands at 3 k-points): 41 s on 16 vCPUs (AMD EPYC).", "HSE06 single point, 4 runs (cell with vacuum): from 9.8 min (24 atoms, 9 k-points) to 44 min (48 atoms, 6 k-points) on 16 vCPUs (AMD EPYC), summing to 2.1 h.", "Together these used 55 vCPU-hours.", "These runs were for 6 cuts of its faces together."]}}